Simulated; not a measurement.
{"formula": "YCuZn", "space_group": "P-62m", "property": "plasma frequency and Fermi velocity", "method": {"name": "r²SCAN", "program": "The DFT code and BoltzTraP2 26.3.1", "known_error": "In our tests on 28 metals, its plasma frequencies missed the measured ones by 13% in the median and were mostly too high, most of all in the magnets Fe and FeSn, at 1.7 and 2.6 times the measured."}, "notes": ["BoltzTraP2 interpolated the bands from 680 irreducible k-points. The sums over the Fermi surface are at 300 K, without spin–orbit coupling. The plasma frequency is Drude's, unscreened. All electrons are taken to have one mean free path λ, which isn't calculated. Correlations that make electrons heavier are left out."], "structure": {"cell": {"a": 7.043, "c": 3.885}, "sites": [["Y", "3f", 0.4133, 0, 0], ["Cu", "1a", 0, 0, 0], ["Cu", "2d", "1/3", "2/3", 0.5], ["Zn", "3g", 0.7625, 0, 0.5]], "relaxed_in": "r²SCAN", "starting_structure": "a calculated one from the Alexandria database"}, "values": {"plasma_frequency_eV": 4.46, "rms_fermi_velocity_1e5_m_per_s": 5.02, "resistivity_times_mean_free_path_1e-16_ohm_m2": 13.3, "lowest_plasma_frequency_eV": 3.76, "highest_plasma_frequency_eV": 5.61, "resistivity_times_mean_free_path_along_best_axis_1e-16_ohm_m2": 7.73, "resistivity_times_mean_free_path_along_worst_axis_1e-16_ohm_m2": 20.9}, "ground_state": {"method": "r²SCAN", "program": "dft", "energy_above_hull_meV_per_atom": 8, "magnetic_order": "none"}, "notes_on_the_results": {"notes": ["The plasma frequency is 3.76 eV in the ab plane and 5.61 along c, with a root mean square of 4.46. On their own k-mesh, these sums have 0.56 states per eV and atom at the Fermi level.", "The resistivity times λ is 20.9 × 10⁻¹⁶ Ω m² in the ab plane and 7.73 along c, with a harmonic mean of 13.3."]}, "run_times": {"this_property": ["r²SCAN single point with band energies (9 atoms, 360 k-points, bands at 56 k-points): 31 s on 4 vCPUs (AMD EPYC).", "r²SCAN single point with band energies, 6 runs (9 atoms, 360 k-points): from 12 s (bands at 126 k-points) to 24 s (bands at 680 k-points) on 16 vCPUs (AMD EPYC), summing to 1.8 min.", "BoltzTraP2, band interpolation and Boltzmann transport, 4 runs (9 atoms, 6 bands): from 5 s (56 irreducible k-points) to 12 s (680 irreducible k-points) on 4 vCPUs (AMD EPYC), summing to 30 s.", "Together these used 32 vCPU-minutes."]}}